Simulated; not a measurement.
{"formula": "C8H10K4O13", "space_group": "C2", "property": "Seebeck coefficient against doping and temperature", "of": {"carriers": "electrons"}, "method": {"name": "Boltzmann equation at a constant relaxation time, on r²SCAN's bands with spin–orbit coupling and without rVV10", "program": "The DFT code and BoltzTraP2 26.3.1", "known_error": "In our only tests with gaps over 1 eV in r²SCAN, on three oxides and TiCoSb, whose gaps reach 2.2 eV, it fell short of all 14 measured coefficients, typically by a third. Our checks add no k-points between the lines that a note describes, so a value can occasionally be off by several times what they show, above all where many bands cross near an edge, as in a supercell."}, "notes": ["Each mass is that of one parabolic band with as many electrons and the same conductivity or Seebeck coefficient.", "The values without an axis are for grains of all orientations side by side. In so low a symmetry the axes are the conductivity's principal ones, which are found anew at each doping and temperature.", "While one sign of carrier conducts, the coefficient depends on how the relaxation time changes with energy, and not on its length. The second set of values has scattering in proportion to the density of states, which in doped crystals missed measurements by more, nearly always falling short, and sometimes had the wrong sign.", "The highest power factor is sought among the dopings of 10¹⁷ to 10²¹ per cm³ that give the coefficient the carriers' own sign, and leave the Fermi level within 0.5 eV of the gap.", "Doping only moves the Fermi level in the static crystal's bands, which is crude at 10²¹ per cm³. Phonon drag and polarons are left out, and whether the crystal can be so doped or so heated isn't calculated.", "The remaining notes are on the crystal's structure and ground state.", "The gap in r²SCAN+rVV10 is typically 20 to 30% too narrow, by our tests."], "caution": "Some of these results are doubtful; see the notes after them.", "values": {"net_doping_per_cm3": [1e+18, 1e+19, 1e+20, 1e+21], "seebeck_coefficient_microvolt_per_K": {"300 K": [-703, -505, -307, -115], "600 K": [-758, -559, -361, -162], "900 K": [-780, -582, -383, -181]}, "seebeck_coefficient_with_scattering_by_density_of_states_microvolt_per_K": {"300 K": [-661, -463, -267, -90], "600 K": [-741, -543, -345, -152], "900 K": [-780, -582, -383, -187]}, "seebeck_coefficient_by_axis_microvolt_per_K": {"best conducting": {"300 K": [-685, -487, -289, -97], "600 K": [-748, -549, -351, -154], "900 K": [-774, -576, -377, -177]}, "second": {"300 K": [-741, -542, -344, -140], "600 K": [-775, -577, -378, -175], "900 K": [-790, -592, -393, -190]}, "third": {"300 K": [-689, -490, -293, -104], "600 K": [-745, -546, -348, -147], "900 K": [-767, -569, -370, -167]}}, "conductivity_over_relaxation_time_1e18_per_ohm_m_s": {"300 K": [0.0029, 0.029, 0.28, 2.2], "600 K": [0.0017, 0.017, 0.17, 1.4], "900 K": [0.0012, 0.012, 0.12, 1.1]}, "conductivity_over_relaxation_time_by_axis_1e18_per_ohm_m_s": {"best conducting": {"300 K": [0.0045, 0.045, 0.43, 3.0], "600 K": [0.0023, 0.023, 0.23, 1.9], "900 K": [0.0016, 0.016, 0.16, 1.4]}, "second": {"300 K": [0.0027, 0.027, 0.27, 2.5], "600 K": [0.002, 0.02, 0.19, 1.8], "900 K": [0.0015, 0.015, 0.15, 1.4]}, "third": {"300 K": [0.0014, 0.014, 0.14, 0.99], "600 K": [0.00076, 0.0076, 0.075, 0.62], "900 K": [0.00051, 0.0051, 0.051, 0.44]}}, "fermi_level_above_the_conduction_band_bottom_eV": {"300 K": [-0.16, -0.1, -0.04, 0.03], "600 K": [-0.38, -0.26, -0.14, -0.01], "900 K": [-0.6, -0.42, -0.24, -0.05]}, "conductivity_mass_in_electron_masses": {"300 K": [9.8, 9.8, 10, 13], "600 K": [17, 17, 17, 20], "900 K": [23, 23, 24, 27]}, "seebeck_mass_in_electron_masses": {"300 K": [5.1, 5.1, 5.0, 4.3], "600 K": [3.9, 3.9, 3.8, 3.4], "900 K": [3.1, 3.1, 3.0, 2.7]}, "highest_power_factor_over_relaxation_time_1e10_W_per_m_K2_s": {"300 K": 3.7, "600 K": 3.9, "900 K": 3.5}, "doping_at_that_power_factor_per_cm3": {"300 K": 4e+20, "600 K": 7e+20, "900 K": 8e+20}, "seebeck_coefficient_at_that_power_factor_microvolt_per_K": {"300 K": -191, "600 K": -195, "900 K": -198}, "gap_of_these_bands_eV": 5.01}, "structure": {"cell": {"a": 15.364, "b": 4.975, "c": 12.489, "beta": 127.84}, "sites": [["K", "4c", 0.1203, 0, 0.3873], ["K", "4c", 0.16, 0.4742, 0.1581], ["H", "4c", 0.0266, 0.9735, 0.9642], ["H", "4c", 0.0163, 0.4726, 0.599], ["H", "4c", 0.1123, 0.9523, 0.6303], ["H", "4c", 0.1424, 0.2594, 0.8114], ["H", "4c", 0.2048, 0.947, 0.0246], ["C", "4c", 0.0582, 0.5706, 0.8336], ["C", "4c", 0.0948, 0.5778, 0.669], ["C", "4c", 0.1417, 0.4799, 0.8114], ["C", "4c", 0.1687, 0.5019, 0.6299], ["O", "2a", 0, 0.0955, 0], ["O", "4c", 0.0379, 0.4811, 0.2478], ["O", "4c", 0.0762, 0.8583, 0.6625], ["O", "4c", 0.0896, 0.7352, 0.9283], ["O", "4c", 0.1816, 0.2556, 0.6205], ["O", "4c", 0.2108, 0.6902, 0.6089], ["O", "4c", 0.2485, 0.5857, 0.9072]], "relaxed_in": "r²SCAN+rVV10", "starting_structure": "a measured one from the Crystallography Open Database"}, "ground_state": {"method": "r²SCAN+rVV10", "program": "dft", "energy_above_hull_meV_per_atom": 124, "magnetic_order": "none"}, "notes_on_the_results": {"notes": ["The electrons are so heavy that they may hop rather than move in bands, which the calculation assumes.", "The bands have a gap of 5.01 eV, against a gap of 5.01 eV without spin–orbit coupling.", "Within 0.3 eV of their bottom, the conduction bands have minima at the zone-boundary point k = (0, 0, 0.5) (one valley) and at the zone-boundary point k = (1, 0, 0) (one valley, 0.09 eV higher). Here k is in the reciprocal axes of the conventional cell. Valleys with a barrier of under 15 meV between them count as one. Where two bands cross, the interpolation can make the crossing look like a valley.", "The sums count the calculated bands' states within 1.2 eV of the band edges, with BoltzTraP2's limit on the Fermi function's argument (fd._FD_XMAX) set to 60. For the second set, our script finds the mean squared velocity at each energy in bins of 0.005 meV, on up to eight randomly shifted k-meshes.", "BoltzTraP2 interpolated the bands from 586 k-points that symmetry leaves distinct, and misses further points near the edges by about 1 meV. The crystal's lattice planes lie up to 9.9 Å apart, so each k-point near a band edge was put on a line of 16 across the zone, at right angles to those planes. As a check, the sums were repeated with lines of half as many, and with a Fourier series that is smoother from one line to the next, each time with other random shifts. That changes the given tables of Seebeck coefficients and conductivities by 1% or less, with a coefficient's size taken as at least 86 μV/K and at most 500."]}, "run_times": {"this_property": ["r²SCAN single point (35 atoms, 30 k-points): 21 s on 4 vCPUs (AMD EPYC).", "r²SCAN single point (35 atoms, 108 k-points): 15 s on 16 vCPUs (AMD EPYC).", "r²SCAN single point with band energies, 2 runs (35 atoms, 30 k-points): 19 s (bands at 36 k-points) and 24 s (bands at 82 k-points) on 16 vCPUs (AMD EPYC).", "r²SCAN+SOC single point with band energies, 2 runs (35 atoms, 30 k-points): 47 s (bands at 35 k-points) and 53 s (bands at 43 k-points) on 16 vCPUs (AMD EPYC).", "r²SCAN+SOC single point with band energies, 3 runs (35 atoms, 30 k-points): from 4.8 min (bands at 183 k-points) to 6.0 min (bands at 184 k-points) on 16 vCPUs (Intel Xeon), summing to 17 min.", "BoltzTraP2, band interpolation and Boltzmann transport, 3 runs (35 atoms, 30 bands): from 30 s (298 irreducible k-points) to 43 s (586 irreducible k-points) on 4 vCPUs (AMD EPYC), summing to 1.8 min.", "BoltzTraP2, band interpolation and search for valleys (35 atoms, 30 bands, 42 irreducible k-points): 2 s on 4 vCPUs (AMD EPYC).", "Together these used 5.3 vCPU-hours."]}}